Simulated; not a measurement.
{"formula": "CoGa2TiO6", "space_group": "R3", "property": "band gap", "method": {"name": "HSE06, without phonons or spin–orbit coupling", "program": "dft", "known_error": "In our tests on 44 magnetic insulators of 3d metals, HSE06 missed the measured gap, mostly an edge of absorption, by 0.7 eV on average, and was usually too wide."}, "notes": ["Whether the gap is direct is judged in the zone of the magnetic cell, which is twice as large as the crystal's primitive cell and folds its bands.", "Excitations within a partly filled d shell can absorb light far below this gap.", "The remaining notes are on the crystal's structure and ground state.", "r²SCAN+U can choose the wrong magnetic order, or give one to a crystal that really has none."], "structure": {"cell": {"a": 5.047, "c": 13.611}, "sites": [["Co", "3a", 0, 0, 0], ["Ga", "3a", 0, 0, 0.2161], ["Ga", "3a", 0, 0, 0.7122], ["Ti", "3a", 0, 0, 0.5042], ["O", "9b", -0.0004, 0.3151, 0.1124], ["O", "9b", 0.049, 0.6857, 0.2751]], "relaxed_in": "r²SCAN+U (U = 2.3 eV on Co and 1.4 eV on Ti)", "starting_structure": "a calculated one from the Alexandria database"}, "values": {"band_gap_eV": 3.78, "gap_type": "indirect, but nearly direct", "least_direct_gap_eV": 3.8, "sizes_of_the_largest_moments_within_atomic_spheres_μB": {"Co": 2.58}}, "ground_state": {"method": "r²SCAN+U", "program": "dft", "energy_above_hull_meV_per_atom": 63, "band_gap_eV": 2.92, "magnetic_order": "antiferromagnetic"}, "run_times": {"this_property": ["HSE06 single point with band energies (20 atoms, 32 k-points, bands at 2 k-points, spin-polarised): 52 s on 16 vCPUs (AMD EPYC)."]}}